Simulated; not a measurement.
{"material": "amorphous W₇₇Zr₁₃B₁₀", "nominal_atomic_percent": {"B": 10.0, "W": 77.0, "Zr": 13.0}, "how_its_cells_were_made": "The learned potential PET-MAD-S 1.6 cooled 6 melts of about 100 atoms (starting temperature 4500 K) at 120 K/ps, with its pressure corrected to DFT's, to 45% of their starting temperature, and then to 300 K in a few ps. VASP, in r²SCAN at one k-point, without spin, then relaxed each glass's atoms and volume at 0 K. So fast a quench leaves more disorder than a real glass has, and the composition may really crystallise or unmix.", "cell": "Number 6 of 6. One cell's values scatter about the glass's.", "atoms_in_the_cell": {"B": 10, "W": 77, "Zr": 13}, "structure": {"method": "A learned potential's quench, relaxed in r²SCAN by VASP.", "cubic_cell_side_angstrom": 11.785, "positions_angstrom": {"B": [[3.82, 4.53, 4.95], [3.81, 2.47, 7.7], [10.34, 5.5, 9.65], [7.29, 9.51, 2.11], [0.63, 3.67, 4.31], [11.26, 11.12, 11.02], [3.39, 8.05, 2.5], [1.85, 5.11, 1.11], [5.09, 2.06, 10.51], [9.79, 5.24, 3.42]], "W": [[1.76, 7.26, 6.97], [2.99, 1.25, 2.48], [9.06, 4.75, 1.3], [6.25, 7.63, 8.3], [2.05, 9.24, 9.11], [0.63, 1.92, 3.05], [5.46, 6.79, 11.15], [7.9, 1.7, 8.55], [6.14, 7.91, 5.34], [0.36, 3.86, 9.4], [6.48, 5.11, 1.41], [3.82, 8.67, 6.82], [7.81, 5.69, 10.35], [0.71, 1.22, 10.48], [7.16, 3.14, 10.91], [7.8, 7.46, 1.11], [8.4, 9.1, 6.25], [10.16, 2.98, 3.79], [8.84, 9.04, 3.54], [10.99, 9.98, 5.27], [2.55, 10.08, 2.04], [3.25, 11.42, 8.53], [6.63, 10.47, 4.2], [1.61, 2.88, 0.56], [1.63, 5.39, 5.21], [5.65, 5.45, 4.11], [11.68, 3.44, 6.4], [3.97, 5.89, 1.57], [3.65, 7.0, 9.11], [7.32, 2.44, 1.59], [7.35, 0.23, 6.36], [4.65, 2.81, 0.7], [10.22, 9.5, 9.71], [0.59, 11.73, 1.24], [0.21, 11.19, 8.75], [5.03, 2.92, 3.4], [1.61, 1.62, 7.82], [10.42, 7.12, 1.96], [1.65, 8.58, 4.59], [9.52, 0.51, 10.25], [7.19, 5.88, 6.64], [1.36, 11.37, 4.0], [9.11, 4.17, 8.25], [7.56, 8.61, 10.5], [5.62, 7.93, 2.53], [11.33, 5.78, 7.4], [7.72, 10.43, 8.67], [5.82, 9.69, 0.5], [7.73, 11.67, 1.84], [4.44, 5.86, 6.75], [9.78, 3.28, 10.56], [7.76, 4.01, 3.85], [11.32, 8.71, 7.41], [5.43, 1.01, 8.6], [9.72, 11.39, 7.3], [10.68, 1.85, 8.35], [2.65, 4.09, 3.0], [1.89, 10.54, 6.49], [3.03, 2.57, 9.9], [11.68, 0.81, 5.89], [9.02, 2.25, 6.08], [5.28, 0.28, 2.23], [2.42, 4.52, 7.95], [9.45, 4.96, 5.74], [9.9, 7.17, 11.18], [3.59, 6.87, 4.38], [11.78, 4.7, 2.48], [11.59, 9.38, 2.73], [5.01, 9.63, 9.61], [8.08, 6.62, 3.72], [7.18, 1.42, 4.06], [1.44, 7.0, 2.36], [4.01, 9.71, 4.29], [5.71, 10.21, 6.96], [11.67, 5.21, 11.73], [9.22, 7.21, 8.43], [2.79, 5.09, 10.83]], "Zr": [[4.45, 0.48, 5.48], [2.54, 2.51, 5.36], [5.91, 3.13, 6.25], [9.85, 0.04, 3.71], [5.35, 4.38, 9.11], [9.49, 9.97, 0.7], [3.25, 8.24, 11.73], [10.94, 7.12, 4.77], [3.48, 11.77, 11.46], [10.27, 1.85, 1.08], [0.7, 6.91, 9.64], [6.68, 0.25, 11.1], [0.46, 9.03, 0.02]]}}, "density": {"method": "The volume that VASP's r²SCAN gave after the learned potential's quench.", "known_error": "Against 31 measured amorphous metals it was 3% high on average, and its root-mean-square error in a change was 9%.", "g_per_cm3": 15.7}, "resistivity": {"method": "Calculated by the Kubo–Greenwood formula, in r²SCAN without spin, by our plane-wave PAW DFT code, at 500 eV on a shifted 3×3×3 mesh. The formula's delta function is broadened to a half-width of 0.1 eV at 1/e of its height. The conductivity is averaged over the axes. The structure is VASP's relaxed one, with no thermal motion, so the temperature enters only by the Fermi function. Spin–orbit coupling, localisation beyond the cell, and a real sample's impurities, voids and surfaces are left out.", "known_error": "It narrowly missed our bar on 93 measured amorphous metals with under 40% of Mn, Fe and Co. It was about 10% low on average, and the root-mean-square error of the logarithm was 26% (32% among films), against 53% for one constant. By a split made afterwards, the 71 that are based on transition metals give 21% against 28%, with 83% of clearly different pairs in the right order, where our bar is 85%. All ten that measure over 300 µΩ cm came out at 0.4 to 0.7 of that. Only one of the 93 held nitrogen, and none was a boride or phosphide of an early transition metal.", "at_300_k_microohm_cm": 164.0, "at_other_broadenings_microohm_cm": {"0.05 eV": 172.0, "0.2 eV": 161.0, "0.4 eV": 148.0}, "notes_on_the_results": {"cautions": ["Among the checked alloys that were calculated at 100 to 200 µΩ cm, one constant did as well as this method (22%), so a small difference from another such alloy may not be real."]}}, "density_of_states": {"method": "Our sums over the same levels, in r²SCAN without spin, by our plane-wave PAW DFT code, each broadened by exp(−x²/s²) with s = 0.15 eV, and counting both spins.", "known_error": "It wasn't checked against measurements. A measured Sommerfeld coefficient is larger than the bare one, by the electrons' coupling to vibrations and spins.", "at_the_fermi_level_per_ev_and_atom": 0.62}, "run_times": ["r²SCAN ground state and Kubo–Greenwood sums in our DFT code (100 atoms): 279 s on 16 vCPUs (AMD EPYC)."]}